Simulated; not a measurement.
{"film": "Mo", "face": "Mo(110)", "precursor": "MoOCl4", "co_reactants": ["O2", "CH3OH"], "about": "A calculated cycle of thermal atomic layer deposition (ALD), in growth on one face of the film itself, so it says nothing of nucleation on another material. Its values are calculated, and use a measurement only where they say so. The precursor and the process may never have been tried, and volatility wasn't calculated. * marks an adsorbed species, (g) a gas and (s) a solid. Formulas show which atoms are joined, and no multiple bonds.", "caveat": "In rev-vdW-DF2's tests of this slab with Cl, CO and an adatom, a finer k-mesh than the energies' moved an energy of adsorption by up to 0.03 eV (1.5%), a wider cell (where the site was the same) by 0.02 eV (0.8%), and more held layers by 0.02 eV (0.9%), where the percentages are of those energies' mean size.", "series": ["Thermal ALD on Mo(110) with O2 and then CH3OH, in which the metal's precursor changes", "Thermal ALD on Mo(110) from MoOCl4, in which the co-reactant changes", "Thermal ALD from MoOCl4 and O2 and then CH3OH, in which the film or its face changes"], "conditions": "MoOCl4 at 10 Pa for 2 s, then O2 at 100 Pa for 10 s, then CH3OH at 100 Pa for 10 s, each followed by 5 s in vacuum.", "method": {"slab": "The slab was cut from the crystal at rev-vdW-DF2's lattice (a = 3.149 Å), and is 6.7 Å thick, with its lowest 50% of atoms held.", "dft": "Plane-wave PAW DFT in our DFT code. Each adsorbed fragment and each step was calculated alone on a slab about 11 to 14 Å wide. Learned potentials proposed poses and paths, and rev-vdW-DF2 gave the structures and the adsorbates' harmonic vibrations. r²SCAN+rVV10, optB88-vdW and RPBE are single points on those. optB88-vdW is close kin to rev-vdW-DF2, so their agreement shows little. RPBE has no dispersion, and can leave a molecule unbound on those structures, which acts as a false barrier to its landing, so its kinetics means little for bulky precursors.", "network": "The steps were listed by rule: the loss of each ligand, the scissions of small fragments, chosen transfers of H and of ligands, and the ways to volatile products. A step outside that list may be faster. A metal complex or silane that any of our cycles doses is taken only in the pose in which it lands, even where a step makes it on the face. Some have a form that is lower by 0.2 to about 2 eV, so such a step can be far too slow. No step here joins C* to C2*, which can matter. ", "rates": "Harmonic transition-state theory, on the adsorbates' own modes less a saddle's lowest, with those under 50 cm⁻¹ raised to that, and ideal gases with their full entropy. There's no tunnelling, and equivalent paths count once. Diffusion and a molecule's landing in its adsorbed state are assumed to have no barrier. An atom joins or leaves a solid, with no barrier, as a bare adatom. On a flat face a lone one usually lies well above the solid, so the last ligand may leave more easily at a real step or island. A metal atom can also do so with one of the face's O, as at a kink, and in a further run with one halogen. Either can give etching, which may or may not be real. Where DFT's layers of a compound film's own elements, or of Al or Zn, gather into islands, atoms also pass straight between those and the solids, which can speed etching as well as growth, though a step's values are a lone adatom's. Other atoms first have to leave theirs.", "simulation": "Our own mean-field rate equations, with 15 sites a nm² and nothing fitted to measurements, ran from the clean face for up to 100 cycles. Residues can go on building up for thousands, so even a growth that isn't marked as still changing may later fall, or stop. By-products never return, one with a metal, Si or B but no C or H leaves no faster than its vapour pressure in that functional allows (where it isn't also a reactant, and the calculated solids and 100 Pa of O2 can make it up; RPBE's is often many powers of ten above the others', and can give false etching), and the face keeps its structure. In a cycle, residues stay on top and block the face, and a solid that their chemical potentials favour is only noted. The precursor was also run by itself, on the steps that all its cycles on this face share, and once more with its metal's carbides, nitrides, oxides and phosphides free to grow and one atomic layer of the film within reach. Any carbon of its own can also become graphite, with no barrier, in a third such run, and in no other. In those three its own O, and its N except on a nitride, are crowded as its other fragments are. No other solid has a surface of its own, so the model can miss the growth of an oxide that ends a real window. The cycles ended sooner only where they repeated exactly, or were very slow to integrate. Any others are marked as still changing if their deposit varied by over 5% plus 0.005 atoms a nm² in the last 30, unless they swing. A swing's mean can depend on the time steps. Bare foreign adatoms that are under 1e-20 a site name no solid, unless the face also holds islands of them, or bare carbon chains.", "crowding": "A fragment's binding weakens as in DFT's layers of it, or of one with the same two or more atoms other than H, and steeply beyond the densest, which a small cell can make too sharp for a large ligand. Any other, and NH3, is raised by the layer's spreading pressure times its van der Waals footprint, and if it's volatile by at most its binding. Any attraction in DFT's layers is left out, unless single atoms gather into islands. A gas with a calculated vapour pressure counts as volatile above 1e-4 Pa, a sharp switch that can itself start or stop the growth. Only this cycle's own layers lend their curves, so another cycle on this face may crowd the same fragment differently. A molecule that may lie on top of the layer takes almost no room, so one that evaporates slowly can pile up past a layer. A metal complex's saddle is raised as its reactants are, and any other by the mean of its two sides. There are no hydrogen bonds between unlike species, so NH3 and H2O are hindered too much. In 5678 of our rev-vdW-DF2 calculations of a fragment or a saddle in a layer of another, made after this rule was chosen, the mean rise was 0.52 eV, and 0.80 eV by this rule, whose mean error was 0.50 eV (77% of the rises' mean size). 40% of those layers were of O, CO, Cl or F, and 75% on pure metals. A full layer can jam, since a step's products need their whole size in it, which can give a false lack of growth. Growth can be very sensitive to those sizes: making one residue 7% smaller cut one cycle's a hundredfold, and giving fragments that differ only in H their own sizes, in place of one, moved some onsets by over 200 K, in several functionals alike. The model also assumes that H crowds only H, that bare metal atoms crowd only each other, that a co-reactant's own O, N, halogen, Si, B, Al or Zn species crowd only each other (but for O beside a halide or oxide precursor), and that all the rest crowd each other. In DFT's layers those groups do crowd each other. The assumption stands in for a real layer's defects and for reactions on top of it, so the groups' amounts can add up to more than a real face holds. One further run has a single group."}, "checks_against_measurements": ["This model missed our pass mark against published processes (70% of each outcome right, and temperatures within 50 K, better than guessing their median and 75% in order). So did an earlier version, whose cases guided its changes. It ran at its own doses, on flat faces, and is fitted to no case, but wasn't built blind to any. Growth counted, self-limited or not, at any temperature that the paper tried, unless one foreign solid stayed favoured. The figures are rev-vdW-DF2's. Its new cases are too few for a pass. Of 6 processes that grew the metal, it grew it in 3, but all of those are just old cases with one more dose. In 6 that grew an oxide or a nitride, it grew no metal, but nothing else either. For 7 precursors, its temperatures of decomposition were a mean 219 K from the published ones (42% of the absolute temperature; +162 K with its sign), or 120 K (23%; +40 K) if their carbon can become graphite, against 85 K for guessing their median. Many of the published ones are only upper bounds, and one is disputed. On the old cases, which are no test of the changes, it grew the metal in 19 of the 24 that did (RPBE in 4, and rev-vdW-DF2 in 2 if every adsorbate crowds every other), and wrongly in 3 of the 11 that didn't. It was off by 78 K (16%; +58 K) in 18 lowest reported temperatures of growth, against 47 K for guessing, and by 267 K (50%; +255 K) in 8 of decomposition, or 126 K (24%; +37 K) with graphite, against 86 K. Temperatures outside 50 to 650 °C count as those ends, and without graphite 9 of the 15 precursors didn't decompose below 650 °C. Most of the processes that grew the metal burn the ligands of Ru, Rh or Ir, and none confirms the model's growth from a chloride, or of a silicide or an aluminide.", "Against the tabulated enthalpies of 26 whole reactions of 12 precursors (halides, carbonyls and RuO₄), for each molecule of precursor, the mean absolute error was 1.57 eV (47% of the mean size) in rev-vdW-DF2, 1.59 (47%) in r²SCAN+rVV10, 1.94 (57%) in optB88-vdW and 1.76 (52%) in RPBE. Every one was too far uphill in every method, so the methods' spread doesn't show this error. VASP repeated three of them in all but RPBE, and was a further 0.05 to 0.36 eV uphill (2% to 13% of the error). In rev-vdW-DF2, 93 differences between them of over 0.3 eV (5.1 on average) were 15% off, and 95% had the right sign. So rev-vdW-DF2 missed our pass mark (0.5 eV and 15%). For 3 that burn two precursors' ligands, the mean absolute error was 5.53 eV (8.9% of the mean size) in rev-vdW-DF2, 4.46 (7.1%) in r²SCAN+rVV10, 5.67 (9.1%) in optB88-vdW and 4.88 (7.8%) in RPBE. So rev-vdW-DF2 missed our pass mark (the same).", "Against 15 barriers of small molecules on Ru, Rh, Ir and NiAl, derived from measurements (three are those of functionals that match molecular beams, one of them RPBE), the mean absolute error was 0.41 eV (46% of the mean size) in rev-vdW-DF2, 0.50 (55%) in r²SCAN+rVV10, 0.35 (39%) in optB88-vdW and 0.16 (18%) in RPBE. On average rev-vdW-DF2 put the 7 from the gas 0.56 eV (77%) too low, the 5 splittings on the surface 0.29 eV (31%) too low and the 3 recombinations 0.28 eV (22%) too high. In rev-vdW-DF2, 29 differences between them of over 0.2 eV (0.87 on average) were 58% off, and 86% had the right sign. So rev-vdW-DF2 missed our pass mark (0.2 eV and 25%, with differences under 50% off and 85% right in sign). RPBE met it. Trends between faces are barely tested. No measured case had a halogen, a precursor or a large ligand, or was on Mo or a silicide.", "Against 9 binding energies of H, O and small molecules on Ru, Rh and Ir, derived from measurements, the mean absolute error was 0.33 eV (29% of the mean size) in rev-vdW-DF2, 0.49 (43%) in r²SCAN+rVV10, 0.33 (29%) in optB88-vdW and 0.29 (25%) in RPBE. In rev-vdW-DF2, all of them were too strong. RPBE's error is mostly that of NH₃ and two alkanes, which it binds too weakly or not at all. In rev-vdW-DF2, 7 differences between them of over 0.2 eV (0.61 on average) were 25% off, and 100% had the right sign. So rev-vdW-DF2 missed our pass mark (0.2 eV and 25%, with differences under 50% off and 85% right in sign). Trends between faces are barely tested. No measured case had a halogen, a precursor or a large ligand, or was on Mo or a compound."], "this_network": {"fragments": 56, "steps": {"with a saddle": 99, "with no saddle on their lowest proposed path": 4, "with an estimated top": 5, "dropped, since a fragment of theirs falls apart by itself": 2, "left out for want of a value": 1}, "layers": 11, "left_out": ["MoCl* + H* → Mo* + HCl*"]}, "how_steps_are_given": "Each functional's list is the reaction energy and the barrier (electronic, in eV), and log10 of the rate constant per second at 200, 300 and 400 °C. All are for the bare face, and count from reactants that lie apart, so crowding changes them. A rate is the constant times each reactant's coverage, and a landing's is for one site at its dose's pressure. The bonds and the prefactor are rev-vdW-DF2's, and the prefactor goes with the electronic barrier at 300 °C. The lists of fastest steps rank only scissions, chosen transfers and desorption, and not additions or most other reverse steps, which may be faster.", "cycle": {"simulation": "rev-vdW-DF2's at 400 °C", "outcome": "no growth of Mo, with solid MoO2 favoured", "route": "A closed route for one unit of film, which doesn't run at any useful rate. It's pieced together from the commonest steps in any of that simulation's cycles, with a preference for taking up a co-reactant and for ordinary by-products. On balance this route takes up no O2.", "net": {"reaction": "MoOCl4(g) + 2 CH3OH(g) → Mo(s) + 2 HCHO(g) + 1/2 O2(g) + 4 HCl(g)", "electronic energy, and free energy at 200, 300 and 400 °C with each gas at 1 bar, in eV": {"rev-vdW-DF2": [5.55, 2.75, 2.28, 1.81], "r²SCAN+rVV10": [5.83, 3.04, 2.57, 2.1], "optB88-vdW": [5.76, 2.97, 2.5, 2.03], "RPBE": [5.2, 2.41, 1.94, 1.47]}, "agreement": "The functionals agree on the sign at 300 °C, where they differ by up to 0.63 eV, or 27% of its mean size.", "by_other_methods": {"about": "Enthalpy at 298 K, partly from measurement. The gases and the solid's free atoms are in each method, in Gaussians, with rev-vdW-DF2's vibrations. The atoms condense by their elements' measured enthalpies of sublimation (CRC Handbook, 2000), and a compound forms from its elements in rev-vdW-DF2. It has no spin–orbit coupling, whose lowering of a heavy atom would put deposition further downhill. No rate or simulation uses it. Against the tabulated enthalpies of 12 reductions of gaseous halides and oxides by H₂, the mean absolute error was 0.46 eV (20% of the mean size) in ωB97M-V, 0.55 (23%) in ωB97M(2) and 0.35 (15%) in CCSD(T). So ωB97M-V missed our pass mark (0.5 eV and 15%). On the 26 reactions by which the slabs' methods were checked, the mean absolute error was 0.72 eV (21% of the mean size) in ωB97M-V, 0.85 (25%) in ωB97M(2) and 0.32 (9.4%) in CCSD(T). On the 3 that burn ligands, the mean absolute error was 1.68 eV (2.7% of the mean size) in ωB97M-V, 1.68 (2.7%) in ωB97M(2) and 0.32 (2.1%) in CCSD(T) (on the 1 that gave a value). No scored case had Rh or Ir.", "enthalpy_at_25_°C_eV": {"CCSD(T)": 3.55, "ωB97M-V": 3.21, "ωB97M(2)": 4.02}}}, "doses": [{"dose": "MoOCl4", "sum": "MoOCl4(g) + 4 H* → Mo(s) + 4 HCl(g) + O*", "steps": [{"step": "MoOCl4(g) → MoOCl4*", "rev-vdW-DF2": [-6.07, 0.0, 3.7, 3.7, 3.6], "r²SCAN+rVV10": [-6.79, 0.0, 3.7, 3.7, 3.6], "optB88-vdW": [-5.98, 0.0, 3.7, 3.7, 3.6], "RPBE": [-3.88, 0.0, 3.7, 3.7, 3.6]}, {"step": "MoOCl4* → MoCl4* + O*", "note": "In DFT further bonds parted beyond its top.", "rev-vdW-DF2": [-1.16, 0.16, 10.8, 11.0, 11.2], "r²SCAN+rVV10": [-1.18, 0.18, 10.5, 10.8, 11.0], "optB88-vdW": [-1.22, 0.12, 11.1, 11.4, 11.5], "RPBE": [-1.12, 0.12, 11.1, 11.3, 11.5], "bonds_at_the_saddle": "Mo–O 2.56 Å", "log10_prefactor": 12.4}, {"step": "MoCl4* → MoCl2* + 2 Cl*, with no saddle by assumption", "note": "Many starts of MoCl4* fell apart as they relaxed on the learned potential PET-MAD, so the simulation lets it split and rejoin with no saddle, beside any path that has one. DFT didn't test that.", "reaction_energy_eV": {"rev-vdW-DF2": -0.99, "r²SCAN+rVV10": -0.95, "optB88-vdW": -0.99, "RPBE": -1.17}}, {"step": "MoCl2* → MoCl* + Cl*", "rev-vdW-DF2": [0.04, 0.38, 8.8, 9.5, 10.0], "r²SCAN+rVV10": [-0.01, 0.35, 9.1, 9.8, 10.2], "optB88-vdW": [0.06, 0.4, 8.6, 9.3, 9.9], "RPBE": [0.11, 0.49, 7.7, 8.6, 9.2], "bonds_at_the_saddle": "Mo–Cl 2.88 Å", "log10_prefactor": 12.8}, {"step": "MoCl* → Mo* + Cl*", "rev-vdW-DF2": [-0.3, 0.09, 11.7, 11.9, 12.0], "r²SCAN+rVV10": [-0.32, 0.08, 11.8, 12.0, 12.1], "optB88-vdW": [-0.28, 0.09, 11.7, 11.9, 12.0], "RPBE": [-0.19, 0.14, 11.2, 11.5, 11.6], "bonds_at_the_saddle": "Mo–Cl 2.72 Å", "log10_prefactor": 12.7}, {"step": "Mo* → Mo(s)", "reaction_energy_eV": {"rev-vdW-DF2": -1.12, "r²SCAN+rVV10": -1.18, "optB88-vdW": -1.03, "RPBE": -0.99}}, {"step": "H* + O* → OH*", "times": "4", "rev-vdW-DF2": [1.12, 1.76, -4.9, -1.6, 0.7], "r²SCAN+rVV10": [1.17, 1.86, -5.9, -2.5, 0.0], "optB88-vdW": [1.12, 1.82, -5.4, -2.1, 0.3], "RPBE": [1.11, 1.74, -4.6, -1.4, 0.8], "bonds_at_the_saddle": "O–H 1.16 Å", "log10_prefactor": 13.9}, {"step": "Cl* + OH* → HCl* + O*", "times": "4", "note": "Its lowest proposed path had no saddle. Any further barrier is the height of a pose on that path over the lowest one.", "rev-vdW-DF2": [1.37, 1.37, 1.0, 3.4, 5.0], "r²SCAN+rVV10": [1.51, 1.51, -0.5, 2.2, 4.0], "optB88-vdW": [1.35, 1.35, 1.2, 3.6, 5.2], "RPBE": [1.16, 1.16, 2.9, 4.9, 6.3], "log10_prefactor": 15.4}, {"step": "HCl* → HCl(g)", "times": "4", "rev-vdW-DF2": [0.36, 0.36, 10.5, 11.1, 11.4], "r²SCAN+rVV10": [0.43, 0.43, 9.8, 10.4, 10.9], "optB88-vdW": [0.37, 0.37, 10.4, 11.0, 11.3], "RPBE": [-0.06, 0.0, 13.0, 13.1, 13.1], "log10_prefactor": 14.2}]}, {"dose": "O2", "sum": "O* → 1/2 O2(g)", "steps": [{"step": "2 O* → O2*, with no saddle by assumption", "times": "1/2", "note": "Many starts of O2* fell apart as they relaxed on the learned potential PET-MAD, so the simulation lets it split and rejoin with no saddle, beside any path that has one. DFT didn't test that.", "reaction_energy_eV": {"rev-vdW-DF2": 6.85, "r²SCAN+rVV10": 7.38, "optB88-vdW": 6.89, "RPBE": 6.29}}, {"step": "O2* → O2(g)", "times": "1/2", "rev-vdW-DF2": [1.65, 1.65, -1.2, 1.7, 3.7], "r²SCAN+rVV10": [1.42, 1.42, 1.2, 3.7, 5.4], "optB88-vdW": [1.7, 1.7, -1.8, 1.2, 3.3], "RPBE": [1.24, 1.24, 3.1, 5.3, 6.8], "log10_prefactor": 16.2}]}, {"dose": "CH3OH", "sum": "2 CH3OH(g) → 2 HCHO(g) + 4 H*", "steps": [{"step": "CH3OH(g) → CH3OH*", "times": "2", "rev-vdW-DF2": [-0.84, 0.0, 5.2, 5.1, 5.1], "r²SCAN+rVV10": [-0.96, 0.0, 5.2, 5.1, 5.1], "optB88-vdW": [-0.87, 0.0, 5.2, 5.1, 5.1], "RPBE": [-0.27, 0.0, 4.4, 4.1, 4.0]}, {"step": "CH3OH* → CH3O* + H*", "times": "2", "rev-vdW-DF2": [-1.57, 0.25, 11.6, 11.7, 11.9], "r²SCAN+rVV10": [-1.69, 0.25, 11.5, 11.7, 11.8], "optB88-vdW": [-1.58, 0.28, 11.2, 11.4, 11.6], "RPBE": [-1.29, 0.41, 9.8, 10.3, 10.6], "bonds_at_the_saddle": "O–H 1.18 Å", "log10_prefactor": 13.9}, {"step": "CH3O* → HCHO* + H*", "times": "2", "rev-vdW-DF2": [-0.23, 0.88, 5.1, 6.4, 7.4], "r²SCAN+rVV10": [-0.32, 0.88, 5.0, 6.3, 7.3], "optB88-vdW": [-0.11, 0.96, 4.1, 5.7, 6.7], "RPBE": [-0.08, 0.97, 4.0, 5.6, 6.6], "bonds_at_the_saddle": "C–H 1.55 Å", "log10_prefactor": 14.1}, {"step": "HCHO* → HCHO(g)", "times": "2", "rev-vdW-DF2": [2.39, 2.39, -7.8, -3.4, -0.4], "r²SCAN+rVV10": [2.68, 2.68, -10.8, -5.9, -2.5], "optB88-vdW": [2.33, 2.33, -7.1, -2.9, 0.0], "RPBE": [1.57, 1.57, 1.0, 3.8, 5.8], "log10_prefactor": 17.6}]}]}, "competing_reactions": {"fastest_steps_of_each_reactant_and_ligand": {"MoOCl4*": [{"step": "MoOCl4* → MoOCl2* + 2 Cl*, with no saddle by assumption", "note": "Many starts of MoOCl4* fell apart as they relaxed on the learned potential PET-MAD, so the simulation lets it split and rejoin with no saddle, beside any path that has one. DFT didn't test that.", "reaction_energy_eV": {"rev-vdW-DF2": -1.42, "r²SCAN+rVV10": -1.4, "optB88-vdW": -1.46, "RPBE": -1.45}}, {"step": "MoOCl4* → MoOCl3* + Cl*", "rev-vdW-DF2": [-1.06, 0.0, 12.2, 12.2, 12.2], "r²SCAN+rVV10": [-1.11, 0.0, 12.3, 12.3, 12.3], "optB88-vdW": [-1.06, 0.0, 12.3, 12.3, 12.3], "RPBE": [-0.89, 0.0, 12.3, 12.3, 12.3], "bonds_at_the_saddle": "Mo–Cl 2.58 Å", "log10_prefactor": 12.3}, {"step": "MoOCl4* → MoCl4* + O*", "values": "as above"}, {"step": "MoOCl4* → MoOCl4(g)", "rev-vdW-DF2": [6.07, 6.07, -46.6, -35.5, -27.7], "r²SCAN+rVV10": [6.79, 6.79, -54.3, -41.8, -33.1], "optB88-vdW": [5.98, 5.98, -45.6, -34.7, -27.0], "RPBE": [3.88, 3.88, -23.3, -16.2, -11.3], "log10_prefactor": 17.9}], "O2*": [{"step": "O2* → 2 O*", "rev-vdW-DF2": [-6.85, 0.08, 11.6, 11.7, 11.8], "r²SCAN+rVV10": [-7.38, 0.05, 11.9, 12.0, 12.1], "optB88-vdW": [-6.89, 0.08, 11.6, 11.8, 11.9], "RPBE": [-6.29, 0.14, 11.0, 11.2, 11.4], "bonds_at_the_saddle": "O–O 1.30 Å", "log10_prefactor": 12.4}, {"step": "O2* → O2(g)", "values": "as above"}], "CH3OH*": [{"step": "CH3OH* → CH3O* + H*", "values": "as above"}, {"step": "CH3OH* + O* → CH3O* + OH*", "rev-vdW-DF2": [-0.46, 0.17, 11.4, 11.5, 11.6], "r²SCAN+rVV10": [-0.53, 0.15, 11.6, 11.7, 11.7], "optB88-vdW": [-0.47, 0.19, 11.2, 11.3, 11.4], "RPBE": [-0.18, 0.4, 9.0, 9.5, 9.9], "bonds_at_the_saddle": "O–H 1.23 Å, H–O 1.19 Å", "log10_prefactor": 13.0}, {"step": "CH3OH* → CH3OH(g)", "rev-vdW-DF2": [0.84, 0.84, 7.7, 9.1, 10.0], "r²SCAN+rVV10": [0.96, 0.96, 6.4, 8.0, 9.1], "optB88-vdW": [0.87, 0.87, 7.4, 8.8, 9.8], "RPBE": [0.27, 0.27, 13.0, 13.1, 13.1], "log10_prefactor": 16.5}]}, "the_precursor_alone": {"about": "One dose and purge of the precursor on the clean face at 400 °C, in rev-vdW-DF2's simulation.", "gases_given_off_less_taken_up_per_nm2": {"MoOCl4(g)": -16, "MoCl4(g)": 13, "Cl2(g)": 4.3, "MoOCl3(g)": 1.4, "MoO2Cl2(g)": 0.037}, "left_on_each_nm2": {"O*": 14}, "doubt": "For its gases to leave at 400 °C, the model's crowding has to weaken their binding: MoCl4's by at least 3.1 eV, Cl2's by at least 3.7 eV and MoOCl3's by at least 2.6 eV. On a real face they may stay, or react in another way.", "one_of_its_routes": "MoOCl4(g) → MoCl4(g) + O*", "steps": [{"step": "MoOCl4(g) → MoOCl4*", "values": "as above"}, {"step": "MoOCl4* → MoCl4* + O*", "values": "as above"}, {"step": "MoCl4* → MoCl4(g)", "rev-vdW-DF2": [5.74, 5.74, -42.1, -31.6, -24.3], "r²SCAN+rVV10": [5.91, 5.91, -43.9, -33.1, -25.5], "optB88-vdW": [5.64, 5.64, -41.0, -30.7, -23.5], "RPBE": [3.59, 3.59, -19.2, -12.7, -8.2], "log10_prefactor": 18.9}]}, "by_thermodynamics": {"about": "Each reactant's most favourable overall reaction by itself or with the film, whatever its rate, among the calculated solids and this network's gases, by rev-vdW-DF2's free energy at 300 °C.", "MoOCl4": {"reaction": "3/2 Mo(s) + MoOCl4(g) → 2 MoCl2(s) + 1/2 MoO2(s)", "electronic energy, and free energy at 200, 300 and 400 °C with each gas at 1 bar, in eV": {"rev-vdW-DF2": [-2.94, -1.76, -1.53, -1.3], "r²SCAN+rVV10": [-3.42, -2.24, -2.01, -1.78], "optB88-vdW": [-3.24, -2.06, -1.83, -1.6], "RPBE": [-1.34, -0.16, 0.08, 0.31]}, "agreement": "The functionals disagree on the sign at 300 °C, where they differ by up to 2.09 eV, or 153% of its mean size."}, "O2": {"reaction": "Mo(s) + O2(g) → MoO2(s)", "electronic energy, and free energy at 200, 300 and 400 °C with each gas at 1 bar, in eV": {"rev-vdW-DF2": [-6.27, -5.32, -5.13, -4.94], "r²SCAN+rVV10": [-6.48, -5.53, -5.34, -5.15], "optB88-vdW": [-6.56, -5.61, -5.42, -5.23], "RPBE": [-5.19, -4.23, -4.04, -3.86]}, "agreement": "The functionals agree on the sign at 300 °C, where they differ by up to 1.38 eV, or 28% of its mean size."}, "CH3OH": {"reaction": "5/2 Mo(s) + CH3OH(g) → Mo2C(s) + 1/2 MoO2(s) + 2 H2(g)", "electronic energy, and free energy at 200, 300 and 400 °C with each gas at 1 bar, in eV": {"rev-vdW-DF2": [-1.41, -2.13, -2.19, -2.26], "r²SCAN+rVV10": [-1.32, -2.03, -2.09, -2.16], "optB88-vdW": [-1.53, -2.25, -2.31, -2.38], "RPBE": [-0.63, -1.35, -1.41, -1.48]}, "agreement": "The functionals agree on the sign at 300 °C, where they differ by up to 0.90 eV, or 45% of its mean size."}}, "decomposition_in_the_gas": {"method": "Single points in Gaussian bases in our DFT code, on PBE0-D3(BJ) structures, for the single steps that a search with the learned potential OrbMol-v2 found likeliest. Saddles have transition-state theory's rates, and bonds that break without one a ceiling, from rejoining at every collision. The rates are for 10 Pa of the vapour in 100 Pa of N2, and are forward ones alone, so less is lost where the products rejoin. Surfaces, chains and routes of several steps aren't counted, and can be far faster. Against 5 measured rates of silanes' and aluminium alkyls' eliminations at high pressure, the rates were off by a mean factor of 18.1 in ωB97M-V, 19.8 in PBE0-D3(BJ) and 86.0 in r²SCAN-D4. As free-energy barriers, in ωB97M-V, 8 differences between them of over 0.2 eV (0.68 on average) were 29% off, and 100% had the right sign. So ωB97M-V missed our pass mark (tenfold, with differences under 50% off and 85% right in sign). No transition metal's rate was checked, nor the slowing at low pressure. These rates aren't in the simulation.", "MoOCl4": {"fastest_at_400_°C": "MoOCl4 → MoOCl3 + Cl", "log10 of a ceiling on the calculated channels' forward rate per second at 200, 300 and 400 °C": {"ωB97M-V": [-3.8, -0.9, 1.0], "PBE0-D3(BJ)": [-5.6, -2.3, -0.1], "r²SCAN-D4": [-8.2, -4.3, -1.8], "ωB97M(2)": [-5.7, -2.4, -0.2], "CCSD(T)": [-4.7, -1.6, 0.4]}}, "O2": {"fastest_at_400_°C": "O2 → 2 O", "log10 of a ceiling on the calculated channels' forward rate per second at 200, 300 and 400 °C": {"ωB97M-V": [-48.3, -38.7, -32.0], "PBE0-D3(BJ)": [-49.1, -39.4, -32.5], "r²SCAN-D4": [-51.4, -41.2, -34.1], "ωB97M(2)": [-47.9, -38.4, -31.7], "CCSD(T)": [-45.8, -36.6, -30.2]}}, "CH3OH": {"fastest_at_400_°C": "CH3OH → CH3 + OH", "log10 of a ceiling on the calculated channels' forward rate per second at 200, 300 and 400 °C": {"ωB97M-V": [-27.2, -20.1, -15.0], "PBE0-D3(BJ)": [-26.3, -19.3, -14.4], "r²SCAN-D4": [-24.5, -17.9, -13.2], "ωB97M(2)": [-27.5, -20.3, -15.2], "CCSD(T)": [-26.8, -19.7, -14.8]}}}}, "simulated_growth": {"about": "Simulated every 25 °C. Growth is the metal's atoms a nm² in the last cycle, and counts from 0.15. It's unlimited, as in chemical vapour deposition, if it's over 30 or if a dose of the precursor by itself still deposits over a quarter as much after 200 to 1,900 s of it, on the shared steps, which lack any traps or routes that this cycle's add. That deposit may then still be changing, by tenfold or more. What one reactant deposits otherwise is named at about that share, and etching is a net loss of the metal. Such rates assume an endless supply of gas. Self-limited growth needn't be saturated, since the cycle may clear the residues that stop a reactant by itself. A window is where growth is self-limited, the metal's share of the deposit is within 9 at.% of the film's, the precursor doesn't go on depositing with its residues, and no foreign solid is named. One is named only if it's favoured at the end of every dose (in unlimited growth, of the precursor's), among the elements and the incomplete set of compounds, nearly all binary, that were calculated. The face also has to hold over one atom a nm² of each of its foreign elements, even if only in whole ligands, so a solid may be favoured within a window too. Of several, the one that gains most for each of its atoms is named, though another may be more stable. All four functionals put every checked deposition from a halide, a carbonyl or RuO4 too far uphill, by about half of its enthalpy's mean size, so a lack of growth, or etching, may be false even where they agree.", "doubt": "Near or below the simulated amounts of O*, DFT's layers rebuild the face or react, so their saturation is unsure, and a real face may go on reacting.", "rev-vdW-DF2": {"outcomes": {"50 to 650 °C": "no growth of Mo, with solid MoO2 favoured"}, "°C": [100, 150, 200, 250, 300, 350, 400], "Mo in a cycle": [0, 0, 0, 0, 0, 0, 0], "Mo from the precursor alone": [0, 0, 0, 0, 0, 0, 0], "at_400_°C_where_the_cycles_give_no_growth": {"left_on_each_nm2": {"O*": 15}}}, "r²SCAN+rVV10": {"outcomes": {"50 to 650 °C": "no growth of Mo, with solid MoO2 favoured"}, "°C": [100, 150, 200, 250, 300, 350, 400], "Mo in a cycle": [0, 0, 0, 0, 0, 0, 0], "Mo from the precursor alone": [0, 0, 0, 0, 0, 0, 0], "at_400_°C_where_the_cycles_give_no_growth": {"left_on_each_nm2": {"O*": 15}}}, "optB88-vdW": {"outcomes": {"50 to 650 °C": "no growth of Mo, with solid MoO2 favoured"}, "°C": [100, 150, 200, 250, 300, 350, 400], "Mo in a cycle": [0, 0, 0, 0, 0, 0, 0], "Mo from the precursor alone": [0, 0, 0, 0, 0, 0, 0], "at_400_°C_where_the_cycles_give_no_growth": {"left_on_each_nm2": {"O*": 16}}}, "RPBE": {"outcomes": {"50 to 650 °C": "no growth of Mo, with solid Mo4O11 favoured"}, "°C": [100, 150, 200, 250, 300, 350, 400], "Mo in a cycle": [0, 0, 0, 0, 0, 0, 0], "Mo from the precursor alone": [0, 0, 0, 0, 0, 0, 0], "at_400_°C_where_the_cycles_give_no_growth": {"left_on_each_nm2": {"O*": 14}}}, "rev-vdW-DF2, if every adsorbate crowds every other": {"50 to 650 °C": "no growth of Mo, with solid MoO2 favoured"}, "rev-vdW-DF2, if a metal atom can join or leave the film with one halogen, as at a kink": {"50 to 650 °C": "no growth of Mo, with solid MoO2 favoured"}}, "one_simulated_cycle": {"about": "Cycle 21 of rev-vdW-DF2's simulation at 400 °C, on each nm². Only the largest amounts are given.", "doses": [{"dose": "MoOCl4", "gases_given_off_less_taken_up": {"O2(g)": 0.0087}, "left_after_its_purge": {"O*": 15}}, {"dose": "O2", "gases_given_off_less_taken_up": {"O2(g)": -0.049}, "left_after_its_purge": {"O*": 15}}, {"dose": "CH3OH", "gases_given_off_less_taken_up": {"O2(g)": 0.04}, "left_after_its_purge": {"O*": 15}}]}, "simulated_window_up_to_400_°C": {"rev-vdW-DF2": "none", "r²SCAN+rVV10": "none", "optB88-vdW": "none", "RPBE": "none", "agreement": "No functional has one.", "rev-vdW-DF2, if every adsorbate crowds every other": "none", "rev-vdW-DF2, if the steps whose tops weren't found have no barrier": "none", "rev-vdW-DF2, if a metal atom can join or leave the film with one halogen, as at a kink": "none"}}